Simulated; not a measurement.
{"formula": "Cs2AgBiBr6", "space_group": "Fm-3m", "property": "surface energy and band edges", "of": {"face": "(1 1 0)", "termination": "half a plane of Br, with Cs2AgBiBr2 at 2.01 Å beneath it as cut"}, "method": {"name": "r²SCAN+rVV10 on a slab, with HSE06 for the band edges that are marked so", "program": "dft", "known_error": "In our tests on ten faces, ionisation energies were on average 0.4 eV off in HSE06 and 0.8 in r²SCAN, and up to 1.1 and 1.7 too low (MgO), and seven faces' affinities 0.3 and 0.4 eV off on average, and up to 0.9 and 1.2; the surface energy is untested."}, "notes": ["The cut leaves half of one plane on each side, and a face that ends in a whole plane can have very different values.", "The cut breaks 13.4 Cs–Br (3.97 Å) and 4.5 Ag–Br (2.78 Å) bonds per nm², for the two new faces together.", "The slab is bare and stoichiometric. A learned potential (PET-OMat) chose its cut and starting positions, from which r²SCAN+rVV10 relaxed it, with its middle held. A reconstruction may have been missed.", "The remaining notes are on the crystal's structure and ground state.", "r²SCAN+rVV10 puts Cu's and Ag's filled d levels too high, so such a compound's gap is typically 1 to 2 eV too narrow, and can close.", "With spin–orbit coupling a gap in r²SCAN+rVV10 is usually too narrow, so it needn't be nearer the real one than the gap without."], "values": {"surface_energy_J_per_m2": 0.26, "ionisation_energy_eV": 5.84, "electron_affinity_eV": 4.24, "ionisation_energy_hse06_eV": 6.19, "electron_affinity_hse06_eV": 4.12, "gap_at_face_eV": 1.6, "tensile_surface_stress_averaged_over_directions_N_per_m": 0.2, "outer_atoms_move_out_from_slab_middle_A": {"Br": -0.04}}, "measured": ["Measured on Cs2AgBiBr6 (cubic double perovskite, Fm-3m): ionisation energy 5.75 eV (film, UPS).", "Measured on Cs2AgBiBr6 (cubic double perovskite (elpasolite), Fm-3m): ionisation energy 6.22 eV (film, ultraviolet photoelectron spectroscopy)."], "structure": {"cell": {"a": 11.236}, "sites": [["Cs", "8c", 0.25, 0.25, 0.25], ["Ag", "4a", 0, 0, 0], ["Bi", "4b", 0.5, 0.5, 0.5], ["Br", "24e", 0.2472, 0, 0]], "relaxed_in": "r²SCAN+rVV10", "starting_structure": "a calculated one from the Materials Project", "slab": {"atoms": 50, "thickness_A": 19.9, "surface_cell": {"a": 7.94, "b": 11.24, "gamma": 90.0}}}, "ground_state": {"method": "r²SCAN+rVV10", "program": "dft", "energy_above_hull_meV_per_atom": 0, "magnetic_order": "none"}, "notes_on_the_results": {"notes": ["The values leave out spin–orbit coupling, which takes the crystal's gap from 1.60 to 1.32 eV, and can move both band edges."]}, "run_times": {"this_property": ["The learned potential PET-OMat, first guess at the structure, which DFT may not use (10 atoms): 7 s on 4 vCPUs (AMD EPYC).", "The learned potential PET-OMat, screening and relaxations of candidate slabs, 3 runs (at most 128 atoms): from 89 s (1 face) to 6.9 min (8 faces) on 16 vCPUs (AMD EPYC), summing to 11 min.", "r²SCAN+rVV10 relaxation in a fixed cell, 7 runs (cell with vacuum): from 26 s (40 atoms, 9 k-points, 2 steps) to 2.4 min (40 atoms, 6 k-points, 13 steps) on 16 vCPUs (Intel Xeon), summing to 6.1 min.", "r²SCAN+rVV10 single point, 7 runs (cell with vacuum): from 18 s (30 atoms, 9 k-points) to 31 s (50 atoms, 6 k-points) on 16 vCPUs (Intel Xeon), summing to 2.7 min.", "r²SCAN+rVV10 single point, 7 runs: from 14 s (10 atoms, 45 k-points) to 60 s (30 atoms, 4 k-points, cell with vacuum) on 4 vCPUs (Intel Xeon), summing to 4.4 min.", "r²SCAN+rVV10 single point with band energies, 3 runs (cell with vacuum): from 24 s (40 atoms, 9 k-points, bands at 10 k-points) to 61 s (40 atoms, 9 k-points, bands at 16 k-points) on 16 vCPUs (Intel Xeon), summing to 2.4 min.", "r²SCAN+rVV10 single point with band energies (10 atoms, 3×3×3 k-mesh, bands at 1 k-point): 9 s on 4 vCPUs (Intel Xeon).", "HSE06 single point with band energies (10 atoms, 3×3×3 k-mesh, bands at 3 k-points): 16 s on 16 vCPUs (Intel Xeon).", "HSE06 single point, 3 runs (30 atoms, 4 k-points, cell with vacuum): 41 s to 1.7 min each on 16 vCPUs (Intel Xeon), summing to 3.8 min.", "Together these used 7.2 vCPU-hours.", "These runs were for 4 cuts of its faces together."]}}